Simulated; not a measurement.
{"formula": "Ga3AlAs4", "space_group": "P-43m", "property": "point defect", "of": {"defect": "As vacancy"}, "method": {"name": "DD-RSH-CAM supercell at one k-point, with the atoms relaxed from where r²SCAN left them after a search in PBEsol, and corrected for its size, with r²SCAN's changes of energy in a larger supercell of 96 atoms", "program": "VASP 6.6.1, with our DFT code for the band gap and the permittivities, and pydefect 0.10.1 for the correction", "known_error": "Seven anion vacancies' levels were 0.2 eV from measured ones on average; those tests had no larger supercell and no relaxation in the hybrid."}, "notes": ["Only the nearest neighbours are listed, so longer bonds may be left out.", "The remaining notes are on the crystal's structure and ground state.", "The gap in r²SCAN is typically 20 to 30% too narrow, by our tests."], "caution": "Some of these results are doubtful; see the notes after them.", "structure": {"cell": {"a": 5.671}, "sites": [["Ga", "3c", 0, 0.5, 0.5], ["Al", "1a", 0, 0, 0], ["As", "4e", 0.2498, 0.2498, 0.2498]], "relaxed_in": "r²SCAN", "starting_structure": "an ordered model of a disordered alloy, made by putting other elements into a structure from the Materials Project or the Crystallography Open Database and relaxing it with the learned potential PET-OMat"}, "values": {"host_band_gap_eV": 1.84, "stable_charges": [3, 1, -1, -3], "further_charges_may_be_stable": true, "transition_levels": [{"charges": "+3/+1", "above_valence_band_eV": 0.23, "below_conduction_band_eV": 1.61}, {"charges": "+1/-1", "above_valence_band_eV": 0.93, "below_conduction_band_eV": 0.91}, {"charges": "-1/-3", "above_valence_band_eV": 1.62, "below_conduction_band_eV": 0.22}]}, "ground_state": {"method": "r²SCAN", "program": "our DFT code", "energy_above_hull_meV_per_atom": 3, "magnetic_order": "none"}, "notes_on_the_results": {"notes": ["Charges from +3 to −3 were calculated, in a supercell of 48 atoms whose images lie 9.8 Å apart. There, at one mean-value k-point, away from Γ, VASP relaxed 20 defect structures with PBEsol, and then, with r²SCAN, the best at each charge that the defect held. A relaxation stops, often at its first step in the second functional, once it is predicted to gain under 4 meV more in the first or 8 meV in the second, and that gain is counted. One that runs out of steps may have up to 50 meV left. The size correction (after Kumagai and Oba) uses a static permittivity of 12.6.", "VASP then relaxed the perfect cell and seven of the defect's structures in DD-RSH-CAM, on the same lattice. The perfect cell's atoms moved by up to 0.01 Å, which gained 0.01 eV, and the defect's structures were given the same moves beforehand. The valence-band top is the perfect cell's highest level, moved by r²SCAN's step from its k-point to the true top, and the gap of 1.8 eV is DD-RSH-CAM's by our DFT code. DD-RSH-CAM's share of exact exchange falls from 100% at short range to 9% at long range, which is the inverse of the crystal's electronic permittivity, and is half way between at 0.4 Å.", "With r²SCAN, VASP also relaxed the states that are stable or nearly so in a larger supercell, of 96 atoms whose images lie 13.9 Å apart, and corrected them likewise. That changed their energies by −0.10 eV at +3, −0.12 eV at +2, −0.12 eV at +1, −0.19 eV at 0, −0.02 eV at −1, −0.07 eV at −2 and −0.16 eV at −3. DD-RSH-CAM wasn't run in that cell, and its energies at those charges are given the same changes.", "As the Fermi level rises through the gap, the defect's charge goes from +3 to +1, then −1, then −3. (+3/+1) lies 0.23 eV above the valence-band top and 1.61 eV below the conduction-band bottom. It takes more than one electron at once (negative U), and there the charge +2 lies 0.13 eV higher. (+1/−1) lies 0.93 eV above the valence-band top and 0.91 eV below the conduction-band bottom. It takes more than one electron at once, but there the charge 0 lies 0.04 eV higher, so near that a negative U isn't shown. (−1/−3) lies 1.62 eV above the valence-band top and 0.22 eV below the conduction-band bottom. It takes more than one electron at once (negative U), and there the charge −2 lies 0.13 eV higher.", "Counting from the valence-band top, the study from r²SCAN's energies, in HSE06's gap of 1.7 eV, has (+3/+1) at 0.08 eV; (+1/0) at 0.79 eV; (0/−1) at 0.83 eV; (−1/−3) at 1.37 eV. That puts (+3/+1) 1.58 eV, (+1/0) 0.87 eV, (0/−1) 0.83 eV and (−1/−3) 0.29 eV below HSE06's conduction-band bottom.", "At a charge of +3, its nearest Al (at first 2.45 Å away) moves about 0.55 Å outwards, and its 3 nearest Ga (at first 2.46 Å away) move about 0.55 Å outwards. At a charge of +1, its nearest Al (at first 2.45 Å away) moves about 0.35 Å inwards, and its 3 nearest Ga (at first 2.46 Å away) move by up to 0.4 Å outwards and 0.5 Å inwards. At a charge of −1, its nearest Al (at first 2.45 Å away) moves about 0.35 Å inwards, and its 3 nearest Ga (at first 2.46 Å away) move about 0.4 Å inwards. At a charge of −3, one Al atom nearby moves 1.2 Å towards the site, and then has 3 Ga at 2.63 to 2.65 Å and 3 As at 2.80 to 2.85 Å.", "The defect's own relaxation in DD-RSH-CAM gained 0.01 eV at +3, 0.01 eV at +2, 0.01 eV at +1, 0.02 eV at 0, 0.01 eV at −1, 0.01 eV at −2 and 0.01 eV at −3.", "The following capture's numbers are only for information, and aren't settled, since one of its two states isn't counted as stable. At a charge of 0 the defect can capture an electron from the conduction-band bottom, which frees 0.95 eV. The atoms then move, by 10.0 amu^½ Å in mass-weighted distance, and give 0.67 eV to phonons, so the emission peaks at 0.29 eV. Of that relaxation, 0.02 eV is the correction for the cell's size, mostly for the ions' polarisation beyond it. The motion and its forces are only those within the cell. By the forces that set off that motion, the phonons' mean energy is 12 meV, and so the Huang–Rhys factor is 54. That makes the band 0.21 eV wide at half its height in the cold, and 0.44 eV at 300 K. The two states' parabolas cross 0.03 eV up, which is the classical barrier to capture without light. Any error in DD-RSH-CAM's gap passes into these energies. This capture is at the level (0/−1), 0.89 eV above the valence-band top and 0.95 eV below the conduction-band bottom. That isn't among the levels above, since the state at a charge of 0 misses being stable by 0.04 eV where it comes nearest. In that state, with one unpaired electron and 48% of the atoms' spin on two Ga, its nearest Al (at first 2.45 Å away) moves about 0.55 Å inwards, and its 3 nearest Ga (at first 2.46 Å away) move by up to 0.4 Å outwards and 0.4 Å inwards.", "That near the valence-band top, and at so high a charge, (+3/+1) may not lie in the gap at all, given the error of the correction for the cell's size. That near the conduction-band bottom, and at so high a charge, (−1/−3) may not lie in the gap at all, given the error of the correction for the cell's size."]}, "run_times": {"this_property": ["Our DFT code, r²SCAN DFPT permittivity and Born charges with their ground state (8 atoms, 128 k-points, 432-point k-mesh for the density and further k-points of its own for the field's response): 56 s on 4 vCPUs (AMD EPYC).", "Our DFT code, RPA@r²SCAN dielectric matrix at one q-point with its ground state (8 atoms, 4 k-points, 761 empty bands, 150 eV screening cutoff): 10 s on 16 vCPUs (Intel Xeon).", "Our DFT code, DD-RSH-CAM single point (8 atoms, 5×5×5 k-mesh): 26 s on 16 vCPUs (AMD EPYC).", "Our DFT code, DD-RSH-CAM's screened stand-in single point with band energies (8 atoms, 5×5×5 k-mesh, bands at 1 k-point): 29 s on 16 vCPUs (AMD EPYC).", "Our DFT code, r²SCAN single point (8 atoms, 54 k-points): 5 s on 4 vCPUs (AMD EPYC).", "Our DFT code, HSE06 single point with band energies (8 atoms, 5×5×5 k-mesh, bands at 1 k-point): 34 s on 16 vCPUs (AMD EPYC).", "Our DFT code, r²SCAN single point with band energies (8 atoms, 5×5×5 k-mesh, bands at 4 k-points): 5 s on 4 vCPUs (AMD EPYC).", "Our DFT code, r²SCAN DFPT Γ-point phonons, permittivity and Born charges with their ground state (8 atoms, 128 k-points, 432-point k-mesh for the density and further k-points of its own for the field's response): 35 s on 16 vCPUs (AMD EPYC).", "pydefect, finite-size charge corrections, 37 runs: 2 to 3 s each on 4 vCPUs, summing to 77 s.", "Its runs, timed or not, include those on the perfect crystal, and the semilocal search for the defect's structures."]}}